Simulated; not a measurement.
{"formula": "LaYRu2Ga2", "space_group": "P-3m1", "property": "vacancy", "of": {"defect": "Y vacancy", "charge": 0}, "method": {"name": "r²SCAN supercell, relaxed in a fixed cell", "program": "dft", "known_error": "In 25 pure metals the vacancy's energy was 0.3 eV from the measured one on average and up to 1.1 eV off; no alloy or metallic compound was checked, and of magnetic compounds only two oxides, whose O vacancies were 0.3 and 0.9 eV too high."}, "notes": ["It is in a supercell of 54 atoms that repeats every 10.8 Å.", "In the compound the chemical potential of Y is at most its element's, and wherever it is lower, the vacancy costs less by as much."], "caution": "Some of these results are doubtful; see the notes after them.", "values": {"formation_energy_with_its_atom_put_in_its_element_eV": 2.29, "the_same_with_no_atom_moved_eV": 4.24, "element_as": "hcp Y (space group P6_3/mmc, ferromagnetic in r²SCAN, unlike the real metal; the moments lower that metal by about 40 meV per Y atom)", "change_of_net_moment_muB": 0.0}, "structure": {"cell": {"a": 4.289, "c": 7.882}, "sites": [["La", "1a", 0, 0, 0], ["Y", "1b", 0, 0, 0.5], ["Ru", "2d", "1/3", "2/3", 0.2645], ["Ga", "2d", "1/3", "2/3", 0.7263]], "relaxed_in": "r²SCAN", "starting_structure": "a calculated one from the Alexandria database"}, "ground_state": {"method": "r²SCAN", "program": "dft", "energy_above_hull_meV_per_atom": 116, "magnetic_order": "none"}, "notes_on_the_results": {"notes": ["Another defect let the crystal relax to a form that is 5 meV per atom lower, so the crystal may be unstable, though in a metal so small a gain may come from the sampling of k-points.", "Relaxing moves the nearest atoms: 6 Ga by 0.09 Å inwards; 6 Ru by 0.60 Å inwards. The distances that shorten by 0.4 Å or more, to under 3.6 Å, are 6 Ga–Ru from 3.64 to 2.62 Å and 6 Ru–Ru from 4.46 to 3.04 Å.", "A learned potential (PET-OMat) gave DFT its first guess. It also pushed the atoms around this vacancy to look for other minima, and the lowest that it reached in that way led DFT to the same energy as another starting structure. From the undistorted crystal, DFT reached the same energy."]}, "run_times": {"this_property": ["The learned potential PET-OMat, relaxations of a supercell with a vacancy (53 atoms, 1 defect position): 66 s on 16 vCPUs (AMD EPYC).", "r²SCAN relaxation in a fixed cell, 4 runs (3×3×3 k-mesh): from 51 s (53 atoms, 7 steps) to 2.5 min (53 atoms, 14 steps) on 16 vCPUs (Intel Xeon), summing to 6.5 min.", "r²SCAN single point, 9 runs: from 18 s (53 atoms, 3×3×3 k-mesh) to 2.1 min (53 atoms, 175 k-points) on 16 vCPUs, summing to 11 min.", "r²SCAN single point (6 atoms, 243 k-points): 9 s on 4 vCPUs (Intel Xeon).", "Together these used 4.9 vCPU-hours.", "Its runs, timed or not, include those on the perfect crystal, but not any shared ones behind its element's energy."]}}